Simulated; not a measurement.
{"formula": "Hf3ZrZn2", "space_group": "P4/mmm", "property": "optical response and colour of a metal", "method": {"name": "r²SCAN", "program": "dft", "known_error": "In our tests on 21 metals, its reflectance near 633 nm missed the measured one by 4 percentage points in the median, but by 19 to 28 in copper, TiN and AuAl₂, and in an earlier test by 38 in VN."}, "notes": ["The spectrum is that of independent particles, without local fields or spin–orbit coupling. The free electrons' damping isn't calculated, but taken as 0.1 eV. The transitions between bands are smeared by 0.1 eV, and their lifetimes, which would smooth peaks and dips, are left out.", "A reflectance is a flat surface's at normal incidence, and the colour is that of its mirror reflection in daylight. They and ε are means over polarisations. The film is free-standing and has that mean ε, and the sunlight is AM1.5G. The sphere is far smaller than the wavelength, and a value for a range is a mean over photon energy.", "The lowest plasmon is taken as the first energy at which ε₁ rises through zero with an ε₂ under 2, or under 5 if that zero is sharp. The strongest peak of energy loss can lie far higher. Over 8 eV ε₁ often grazes zero, so the plasmon can be many eV wide, and another zero could have counted. Its energy hasn't been tested against measurement."], "structure": {"cell": {"a": 3.235, "c": 11.183}, "sites": [["Hf", "1a", 0, 0, 0], ["Hf", "2g", 0, 0, 0.3071], ["Zr", "1d", 0.5, 0.5, 0.5], ["Zn", "2h", 0.5, 0.5, 0.1518]], "relaxed_in": "r²SCAN", "starting_structure": "a calculated one from the Alexandria database"}, "values": {"unscreened_plasma_energy_of_free_electrons_eV": 3.46, "least_unscreened_plasma_energy_over_polarisations_eV": 1.88, "polarisation_of_plasmon_and_onset": "across c", "lowest_plasmon_eV": 16.39, "interband_onset_eV": null, "reflectance_percent": {"450 nm": 52, "550 nm": 53, "633 nm": 54, "650 nm": 54}, "permittivity_at_633_nm": {"ε1": 1.3, "ε2": 22}, "interband_ε2": {"0.5 eV": 49, "0.75 eV": 38, "1 eV": 31, "1.25 eV": 29, "1.5 eV": 30, "2 eV": 21, "3 eV": 16, "5 eV": 7.2}, "colour_CIELAB": {"L*": 78, "a*": 1, "b*": 1, "C*": 1}, "sunlight_absorbed_by_an_opaque_piece_percent": 43, "daylight_through_a_10_nm_film_percent": 22, "width_of_hyperbolic_range_eV": 0.0, "absorption_of_a_small_sphere_in_water_um2_per_um3": {"400 to 700 nm": 14, "700 to 1350 nm": 4.7}, "mean_interband_ε2_from_800_to_2500_nm": 35}, "ground_state": {"method": "r²SCAN", "program": "dft", "energy_above_hull_meV_per_atom": 59, "magnetic_order": "none"}, "notes_on_the_results": {"notes": ["The free electrons' plasma energy is 3.46 eV (4.0 across c and 1.9 along c). The plasmon is given for light polarised across c, where the crystal conducts best. That polarisation's ε₁ first rises through zero at 0.92 eV, but with an ε₂ of 28 that is too damped to count as a plasmon. The lowest zero that is sharp, or has little loss, is the plasmon at 16.39 eV.", "For light polarised across c, the ε₂ of the transitions between bands is already over 1 at 0.3 eV, the lowest energy that is looked at, so no onset is given. A clear window, in which it stays under 1 just above the plasmon, is looked for only where the plasmon lies under 5 eV.", "At 633 nm, depending on the polarisation, it reflects 52% across c and 56% along c, a contrast of 4 points.", "The absorption of a small sphere of it in water has no strong, clear peak between 0.5 and 5 eV, but rises to 72 μm² per μm³ by 5 eV. The sphere's plasmon needs ε₁ near −3.5 and a small ε₂.", "From 0.3 eV, the lowest energy that is looked at, to 0.91 eV, ε₁ is negative for one polarisation and positive for another, and that is the widest of several such stretches. But to count as hyperbolic it has to be larger in size than ε₂ in both, and no such range is 0.05 eV wide. Within that stretch it comes nearest at 0.48 eV, where ε is −44 + 56i across c and 34 + 67i along c."]}, "run_times": {"this_property": ["r²SCAN single point with independent-particle optics (6 atoms, 484 k-points, 242-point k-mesh for the optics, 114 bands, k·p interpolation between the k-points): 68 s on 4 vCPUs (AMD EPYC)."]}}